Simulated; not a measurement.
{"step": "SiHOC(CF3)(CHC(CF3)(O))* → hfac* + SiH*", "abbreviations": {"hfac": "hexafluoroacetylacetonate, C5HO2F6"}, "face": "Ru(0001)", "about": "Part of a network of reactions for the thermal atomic layer deposition of Ru on itself. The slab was cut from the crystal at rev-vdW-DF2's lattice (a = 2.711, c = 4.276 Å), and is 6.4 Å thick, with its lowest 50% of atoms held. In rev-vdW-DF2's tests of this slab with Cl, CO and an adatom, a finer k-mesh than the energies' moved an energy of adsorption by up to 0.01 eV (0.5%), a wider cell (where the site was the same) by 0.01 eV (0.6%), and more held layers by 0.07 eV (3.3%), where the percentages are of those energies' mean size.", "method": "Plane-wave PAW DFT in our DFT code. rev-vdW-DF2 made the structures and vibrations, from starts that learned potentials proposed, and r²SCAN+rVV10, optB88-vdW and RPBE are single points on those structures. optB88-vdW is close kin to rev-vdW-DF2, so their agreement shows little, and RPBE has no dispersion, so it binds large fragments too weakly. A star marks what is adsorbed. Each fragment is alone in its cell on a clean face, where a film that grows is crowded and rough. Energies are electronic, with no zero-point energy unless they say so. The slab is Ru100, with its lowest 50 atoms held, in a cell of 1.59 nm² by 25 Å, with a dipole correction. Its k-mesh is 2×2 shifted for structures and 3×3 shifted for energies, which are extrapolated from a Gaussian smearing of 0.2 eV. Each energy had a search for lower electronic states. rev-vdW-DF2's also tested for a magnet, and the other methods have spin only where it found one. Wavenumbers are with the slab held still, so by the reduced mass the stretch of a bond to one of its atoms is too low, by up to about half where that atom is much the lighter. Reactants and products are each at their lowest found, and apart, from runs that aren't among those timed here. Atoms count as bonded within 1.22 times the sum of their covalent radii plus 0.1 Å, and hollows of different stacking aren't told apart.", "search": "The learned potential PET-MAD began 18 scans and 40 guesses with the bonds half made, and refined the lowest, which it also tried at 24 other places. Another learned potential climbed from 32 copies of the lowest tops. DFT tried 3 of the lowest paths, and a lower one may exist. Moves between sites and conformers are taken to be faster than the step. One calculator jumped between all these structures, which is the likely cause of any warning on its trajectory's energy.", "known_errors": ["Against 15 barriers of small molecules on Ru, Rh, Ir and NiAl, derived from measurements (three are those of functionals that match molecular beams, one of them RPBE), the mean absolute error was 0.41 eV (46% of the mean size) in rev-vdW-DF2, 0.50 (55%) in r²SCAN+rVV10, 0.35 (39%) in optB88-vdW and 0.16 (18%) in RPBE. On average rev-vdW-DF2 put the 7 from the gas 0.56 eV (77%) too low, the 5 splittings on the surface 0.29 eV (31%) too low and the 3 recombinations 0.28 eV (22%) too high. In rev-vdW-DF2, 29 differences between them of over 0.2 eV (0.87 on average) were 58% off, and 86% had the right sign. So rev-vdW-DF2 missed our pass mark (0.2 eV and 25%, with differences under 50% off and 85% right in sign). RPBE met it. Trends between faces are barely tested. No measured case had a halogen, a precursor or a large ligand, or was on Mo or a silicide.", "A random 162 steps were searched again on PET-MAD alone, about three times as hard and from another seed. In rev-vdW-DF2 its top was over 0.1 eV lower (about 14% of a typical barrier) in 24, and that much higher in 11. Only 10 of the lower ones were converged saddles that lead to the products, and those were at most 0.5 eV lower.", "As a test of the program alone, VASP made r²SCAN+rVV10 single points on the same structures for 1099 steps of smaller fragments without spin. Its barriers differed from our DFT code's by a mean 0.004 eV (0.6% of their mean size), and by at most 0.03."], "outcome": "The top is a saddle that was converged on DFT's forces, with a negative curvature along its mode. DFT relaxations from its two sides gave the structures before and after it. Those could stop at 0.05 eV/Å, so either may be a shelf and no true minimum.", "top_above_the_reactants_eV": {"rev-vdW-DF2": 0.32, "r²SCAN+rVV10": 0.37, "optB88-vdW": 0.34, "RPBE": 0.35, "range": "0.05 eV, 14% of their mean size (0.05 eV without RPBE)"}, "reaction_energy_eV": {"rev-vdW-DF2": -0.12, "r²SCAN+rVV10": -0.17, "optB88-vdW": -0.07, "RPBE": -0.14, "range": "0.10 eV, 80% of their mean size (0.10 eV without RPBE)", "signs": "agree"}, "rates": {"about": "By transition-state theory, at kT/h over the highest in free energy of the top and the two sides, with no tunnelling, diffusion or count of equivalent paths. Where two fragments meet, a constant is per site, and is to be multiplied by both coverages. The adsorbate's atoms vibrate harmonically on a rigid slab, with imaginary modes and those under 50 cm⁻¹ raised to that, which understates the entropy of what is loosely bound.", "°C": [200, 300, 400], "forward": {"rev-vdW-DF2_zero_point_change_to_the_top_eV": -0.03, "rev-vdW-DF2_prefactor_over_the_top_at_300_°C_per_s": "3.5e+12", "log10_rate_constant_per_s": {"rev-vdW-DF2": [9.4, 10.0, 10.4], "r²SCAN+rVV10": [8.9, 9.6, 10.1], "optB88-vdW": [9.3, 9.9, 10.3], "RPBE": [9.1, 9.7, 10.2], "range": [0.5, 0.4, 0.3], "range_without_RPBE": [0.5, 0.4, 0.3]}}, "backward": {"rev-vdW-DF2_zero_point_change_to_the_top_eV": -0.01, "rev-vdW-DF2_prefactor_over_the_top_at_300_°C_per_s": "3.3e+12", "log10_rate_constant_per_s": {"rev-vdW-DF2": [7.9, 8.7, 9.3], "r²SCAN+rVV10": [6.9, 7.9, 8.6], "optB88-vdW": [8.3, 9.0, 9.6], "RPBE": [7.4, 8.3, 8.9], "range": [1.4, 1.1, 1.0], "range_without_RPBE": [1.4, 1.1, 1.0]}}}, "in_rev-vdW-DF2": {"apart": {"SiHOC(CF3)(CHC(CF3)(O))*": "O to 2 Ru; C to 1 Ru (×2); C to 2 Ru; Si to 3 Ru", "hfac*": "O to 2 Ru (×2); C to 1 Ru (×2); C to 2 Ru", "SiH*": "Si to 3 Ru"}, "along_the_path": {"before": {"eV_against_the_top_on_the_structures_mesh": -0.1, "parting_O6–Si7_Å": 1.84, "bonded": "O to 2 Ru; C to 1 Ru (×3); O to 1 Ru; Si to 3 Ru"}, "top": {"eV_against_the_top_on_the_structures_mesh": 0.0, "parting_O6–Si7_Å": 2.67, "bonded": "O to 2 Ru; C to 1 Ru (×3); O to 1 Ru; Si to 3 Ru"}, "after": {"eV_against_the_top_on_the_structures_mesh": -0.19, "parting_O6–Si7_Å": 3.54, "bonded": "O to 2 Ru; C to 1 Ru (×3); O to 1 Ru; Si to 3 Ru"}}, "at_the_top": {"bonds_to_the_slab_Å": {"O1–Ru(s)": [2.12, 2.18], "C2–Ru(s)": [2.13], "C3–Ru(s)": [2.26], "C5–Ru(s)": [2.25], "O6–Ru(s)": [2.04], "Si7–Ru(s)": [2.3, 2.31, 2.75]}, "own_bonds_Å": {"O1–C2": 1.43, "C2–C3": 1.5, "C3–C5": 1.43, "C5–O6": 1.35, "Si7–H8": 1.5, "C5–C9": 1.53, "C9–F10": 1.37, "C9–F11": 1.35, "C9–F12": 1.35, "C2–C13": 1.53, "C13–F14": 1.36, "C13–F15": 1.35, "C13–F16": 1.36}, "bader_charge_e": -0.82, "bader_charges_e": {"O1": -0.93, "C2": 0.35, "C3": -0.12, "C5": 0.55, "O6": -1.03, "Si7": 1.21, "C9": 1.72, "F10": -0.64, "F11": -0.64, "F12": -0.61, "C13": 1.73, "F14": -0.61, "F15": -0.64, "F16": -0.64}, "work_function_eV": {"clean": 5.29, "with_it": 5.46}, "d_band_centre_of_the_bonded_atoms_when_clean_eV": -1.46, "largest_move_of_a_slab_atom_Å": 0.14, "wavenumbers_cm-1": "23i 49 55 58 68 71 81 120 149 189 202 234 244 253 305 339 366 375 387 416 455 472 475 488 503 536 539 565 594 645 678 688 766 789 870 936 977 1041 1049 1065 1091 1109 1191 1194 1252 1376 2128 3016", "structure_Å": "O1 0.00 0.00 1.68; C2 -0.19 1.39 1.94; C3 -1.65 1.67 2.14; H4 -2.21 0.87 2.63; C5 -2.25 2.97 2.21; O6 -1.59 4.14 2.09; Si7 0.62 5.60 1.79; H8 0.50 5.61 3.28; C9 -3.47 3.14 3.10; F10 -4.23 4.22 2.71; F11 -4.29 2.06 3.12; F12 -3.10 3.39 4.38; C13 0.71 1.74 3.13; F14 0.41 0.96 4.20; F15 0.56 3.03 3.54; F16 2.03 1.55 2.87; Ru(s) -1.26 -0.25 -0.01; Ru(s) 1.43 -0.21 0.05; Ru(s) 0.13 2.16 -0.02; Ru(s) -2.58 2.15 0.14; Ru(s) -1.26 4.49 0.10; Ru(s) 1.54 4.44 0.02; Ru(s) 0.08 6.96 0.01"}}, "notes": ["Whatever has over nine atoms other than H is in a wider cell than the rest. Each energy is taken against its own cell's clean slab."], "run_times": ["a search for a fragment's poses with the learned potential PET-MAD (116 atoms): 1,621 s on 16 vCPUs (Intel Xeon).", "a search for a step's saddles with the learned potential PET-MAD (116 atoms): 1,229 s on 16 vCPUs (Intel Xeon).", "rev-vdW-DF2 search for a saddle and its ends in our DFT code, with the learned potential PET-MAD choosing the steps (116 atoms): 1,497 s on 16 vCPUs (AMD EPYC).", "rev-vdW-DF2 relaxation of a slab in our DFT code (100 atoms): 82 s on 16 vCPUs (AMD EPYC).", "rev-vdW-DF2 single point on a slab in our DFT code, with a search for lower electronic states, 2 runs (100 atoms): 47 to 779 s each on 16 vCPUs (AMD EPYC).", "r²SCAN+rVV10 single point on a slab in our DFT code, with a search for lower electronic states, 2 runs (100 to 116 atoms): 266 to 522 s each on 16 vCPUs (AMD EPYC, Intel Xeon).", "optB88-vdW single point on a slab in our DFT code, with a search for lower electronic states, 2 runs (100 to 116 atoms): 78 to 241 s each on 16 vCPUs (AMD EPYC, Intel Xeon).", "RPBE single point on a slab in our DFT code, with a search for lower electronic states, 2 runs (100 to 116 atoms): 54 to 140 s each on 16 vCPUs (AMD EPYC).", "searches for saddles and their ends with a learned potential, and not DFT (116 atoms): 45 s on one shared H100.", "a run of our DFT code that needed more memory (116 atoms): 1,547 s on 16 vCPUs (Intel Xeon).", "rev-vdW-DF2 single point on a slab in our DFT code, with a search for lower electronic states (116 atoms): 1,315 s on 32 vCPUs (Intel Xeon).", "rev-vdW-DF2 force constants of an adsorbate by finite differences in our DFT code, 3 runs (116 atoms): 1,537 to 3,315 s each on 16 vCPUs (Intel Xeon)."]}